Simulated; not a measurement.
{"formula": "Li4PbO4", "space_group": "Cmcm", "property": "relaxed structure and formation energy", "method": {"name": "r²SCAN", "program": "dft", "known_error": "On oxides and halides in our tests, it missed measured formation enthalpies by 0.07 eV per atom and volumes by 1% on average. Its competing phases and elements may have used any of our builds. Put on one zero, their energies agreed within 0.13 meV per atom in nine of ten, but about one magnetic run in fifty ended in another state."}, "notes": ["A learned potential took the relaxation's first steps, and DFT finished it. No distortion of lower symmetry was looked for, except any that an order of spins or orbitals brings, so the crystal may be unstable against one.", "The values with spin–orbit coupling rest on a further run, with no atom moved. All the others leave it out. In our tests on four compounds of Pb, formation energies lay 0.12 eV per atom below measured enthalpies on average without the coupling, and 0.03 below with it.", "The hull is built from a list of measured and predicted phases of these elements, in the same method. Most of those were relaxed by a learned potential and then loosely by DFT, which in a few left the potential's cell as it was.", "Without spin–orbit coupling, which lowers free atoms of Tl, Pb, Bi and Po, the cohesive energy is too high.", "A label such as Li1 counts that element's sites, in the structure's order.", "The formation energy is relative to bcc Li, fcc Pb and O₂ molecules.", "The gap in r²SCAN is typically 20 to 30% too narrow, by our tests."], "values": {"formation_energy_eV_per_atom": -1.742, "energy_above_hull_meV_per_atom": 0, "cohesive_energy_eV_per_atom": 4.02, "band_gap_eV": 1.95, "gap_is_direct": true, "least_direct_gap_eV": 1.95, "density_g_per_cm3": 5.08, "volume_Å3_per_atom": 10.85, "magnetic_order": "none", "formation_energy_with_spin_orbit_eV_per_atom": -1.721, "band_gap_with_spin_orbit_eV": 1.96, "least_direct_gap_with_spin_orbit_eV": 1.96, "dimensions_of_bonding": 3, "is_polar": false, "nearest_neighbours_Å": {"Li–O": 1.93, "Pb–O": 2.08}, "neighbours": {"Li1": "4 O (2 at 1.93 and 2 at 1.97 Å) [LiO₄ tetrahedron, angles 99 to 117°]", "Li2": "4 O (2 at 1.96, 1 at 1.97 and 1 at 2.04 Å) [LiO₄, with angles of 99, 100, 112 and 129°]", "Pb": "4 O at 2.08 Å [PbO₄ tetrahedron, angles 103 to 128°]", "O1": "4 Li (2 at 1.96 and 2 at 1.97 Å) and 1 Pb at 2.08 Å", "O2": "4 Li (2 at 1.93, 1 at 1.97 and 1 at 2.04 Å) and 1 Pb at 2.08 Å"}, "shortest_distances_of_other_pairs_Å": {"Li–Li": 2.43, "Li–Pb": 3.03, "Pb–Pb": 3.86}, "lowest_mixture_of_other_formulas": [{"formula": "Li8PbO6", "space_group": "R-3", "share_of_atoms": 0.556, "formation_energy_eV_per_atom": -1.846, "structure_is_from": "the Materials Project"}, {"formula": "Li2PbO3", "space_group": "C2/c", "share_of_atoms": 0.444, "formation_energy_eV_per_atom": -1.583, "structure_is_from": "the Materials Project"}], "energy_above_that_mixture_meV_per_atom": -13}, "measured": ["Measured at an unlisted temperature: a = 8.314 Å, b = 7.298 Å and c = 6.520 Å (Zeitschrift für Naturforschung B 39, 566, 1984; COD 7222547). The relaxed volume is 1.2% smaller. In the measured cell, the relaxed fractional coordinates put every atom within 0.04 Å of its measured place.", "Measured: density 4.98 g/cm³ (orthorhombic).", "Measured: volume 10.99 Å³/atom (diffraction)."], "structure": {"cell": {"a": 8.325, "b": 7.177, "c": 6.54}, "sites": [["Li", "8e", 0.1537, 0, 0], ["Li", "8g", 0.146, 0.2569, 0.25], ["Pb", "4c", 0, 0.6434, 0.25], ["O", "8f", 0, 0.2071, 0.0219], ["O", "8g", 0.2245, 0.5155, 0.25]], "relaxed_in": "r²SCAN", "before_relaxation": {"source": "a measured one from the Crystallography Open Database", "space_group": "Cmcm", "cell": {"a": 8.314, "b": 7.298, "c": 6.52}, "sites": [["Li", "8e", 0.1532, 0, 0], ["Li", "8g", 0.1452, 0.2598, 0.25], ["Pb", "4c", 0, 0.6467, 0.25], ["O", "8f", 0, 0.2048, 0.0186], ["O", "8g", 0.2206, 0.5173, 0.25]]}}, "notes_on_the_results": {"notes": ["Through its 4 O, each Li shares edges with 3 Li, and corners with 6 Li (Li–O–Li 97 to 167°) and 4 Pb. Through its 4 O, Pb shares corners with 16 Li.", "Learned potentials relaxed some other structures of this formula and put them higher, and DFT didn't calculate them. The nearest is in space group P-1, and is estimated to lie about 70 meV per atom higher.", "The relaxed crystal is itself among the listed phases, one from the Materials Project, and the Materials Project or the COD lists a sample in its space group.", "No moments survive from a start with parallel spins.", "The band gap is direct, at Γ."]}, "run_times": {"relaxation_and_ground_state": ["r²SCAN single point, 3 runs (18 atoms): from 7 s (32 k-points) to 12 s (192 k-points) on 4 vCPUs (AMD EPYC), summing to 31 s.", "r²SCAN relaxation (18 atoms, 60 k-points, 5 steps): 16 s on 4 vCPUs (AMD EPYC).", "r²SCAN single point with band energies (18 atoms, 60 k-points, bands at 76 k-points): 7 s on 16 vCPUs (AMD EPYC).", "r²SCAN single point with band energies (18 atoms, 60 k-points, bands at 10 k-points): 11 s on 4 vCPUs (AMD EPYC).", "r²SCAN+SOC single point with band energies (18 atoms, 32 k-points, bands at 10 k-points): 6 s on 16 vCPUs (AMD EPYC).", "Together these used 7.3 vCPU-minutes."]}}